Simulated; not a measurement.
{"formula": "NbV3W", "space_group": "C2/m", "property": "magnetic ground state among collinear orders", "method": {"name": "r²SCAN", "program": "dft", "known_error": "On metals of V to Ni other than oxides and halides in our tests, it told rightly whether a magnet has a net moment or is an antiferromagnet in 82 of 96, made strong magnets' net moments 14% too large on average, and gave moments to 13 of 22 that have no magnetic order. Its competing phases and elements may have used any of our builds. Put on one zero, their energies agreed within 0.13 meV per atom in nine of ten, but about one magnetic run in fifty ended in another state."}, "notes": ["The moments are spins alone, and a site's is that within a sphere whose radius is about 0.4 of its atom's shortest bond.", "A label such as V1 counts that element's sites, in the structure's order.", "The values with spin–orbit coupling rest on a further run, with no atom moved and the spins started along c. All the others leave it out.", "The polarisation is averaged over about 0.1 eV.", "Moments that are too large can reverse the polarisation's sign, as they do in iron.", "In our tests r²SCAN made most magnetic metals' net moments too large, a few by over half. A weak moment can be several times too large, and even a large one may not be real."], "caution": "Some of these results are doubtful; see the notes after them.", "values": {"magnetic_order": "ferrimagnetic", "kind_of_order_is_decided_in_this_method": false, "net_moment_μB_per_formula_unit": 0.2, "magnetisation_T": 0.031, "site_moments_μB": {"V1": 0.77, "V2": 0.17, "V3": -0.7, "W": -0.08}, "spin_polarisation_at_fermi_level_percent": 7, "with_spin_orbit": {"sizes_of_spin_moments_μB": {"V": {"from": 0.21, "to": 0.83}}, "net_spin_moment_μB_per_formula_unit": 0.33}, "without_it_on_the_same_k_points": {"sizes_of_spin_moments_μB": {"V": {"from": 0.21, "to": 0.84}}, "net_spin_moment_μB_per_formula_unit": 0.34}, "list_of_orders": [{"order": "the ground state's order (spins opposed in none of the V3–V3 pairs at 2.60 Å, all of the V1–V3 pairs at 2.61 Å, none of the V1–V1 pairs at 2.70 Å and none of the V1–V2 pairs at 3.08 Å)", "energy_meV_per_magnetic_atom": 0}, {"order": "spins opposed in none of the V3–V3 pairs at 2.60 Å, all of the V1–V3 pairs at 2.61 Å and all of the V1–V1 pairs at 2.70 Å (0.6 μB on only 2/3 of the V)", "energy_meV_per_magnetic_atom": 1.8}, {"order": "spins opposed in none of the V3–V3 pairs at 2.60 Å, all of the V1–V3 pairs at 2.61 Å, all of the V1–V1 pairs at 2.70 Å and all of the V1–V2 pairs at 3.08 Å", "energy_meV_per_magnetic_atom": 4.0}, {"order": "spins opposed in all of the V3–V3 pairs at 2.60 Å, all of the V1–V3 pairs at 2.61 Å, none of the V1–V1 pairs at 2.70 Å and none of the V1–V2 pairs at 3.08 Å", "energy_meV_per_magnetic_atom": 4.3}]}, "structure": {"cell": {"a": 12.892, "b": 4.297, "c": 5.411, "beta": 98.73}, "sites": [["Nb", "4i", 0.1982, 0, 0.1473], ["V", "4i", 0.002, 0, 0.7498], ["V", "4i", 0.1974, 0, 0.643], ["V", "4i", 0.4047, 0, 0.0506], ["W", "4i", 0.4009, 0, 0.5478]], "relaxed_in": "r²SCAN", "starting_structure": "a calculated one from the Alexandria database"}, "ground_state": {"method": "r²SCAN", "program": "dft", "energy_above_hull_meV_per_atom": 87}, "notes_on_the_results": {"notes": ["Another order lies about as low in the rougher runs, and the net moment is small, so the kind of order isn't decided.", "By their coarse meshes of k-points, the list's energies can be several meV off.", "Spins are parallel out to 2.60 Å, and opposed in all of the V1–V3 pairs at 2.61 Å and in none of the V1–V1 pairs at 2.70 Å. That leaves out the V atoms with smaller moments. DFT often gives a metal weak moments that the real one lacks, so this one's may not be real.", "This is the lowest state found from 45 collinear starts. The list's distances and energies, per magnetic atom, are from rougher runs with fewer k-points, on the structure relaxed from parallel spins. Some spins of a parallel start turned over by themselves, so there is no relaxed parallel state to compare with. One of the rougher runs did end with its spins parallel (0.5 μB on only 1/3 of the V), at +6.3 on the list's scale. The list leaves out further states, from +6.3 up. The atoms that count as magnetic here are 2/3 of the V."]}}